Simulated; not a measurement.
{"formula": "Li4TiF7", "space_group": "Imm2", "property": "refractive index and optical absorption", "method": {"name": "r²SCAN+U by independent particles, moved to HSE06's gap, without excitons, local fields, phonons or spin–orbit coupling", "program": "dft", "known_error": "We have no test on magnets, and in our tests on 54 other crystals with direct gaps over 1.2 eV, it missed the refractive index measured below the gap by 3% on average."}, "notes": ["In a magnet one shift for all transitions is crude, and those within an ion's own shell, which colour many such crystals, are missing.", "The onsets share the error of HSE06's gap. In our tests on 44 magnetic insulators of 3d metals, HSE06 missed the measured gap, mostly an edge of absorption, by 0.7 eV on average, and was usually too wide.", "Coordinates of k are in the reciprocal axes of the conventional cell.", "The remaining notes are on the crystal's structure and ground state.", "In our tests on five chlorides and bromides, the gap in r²SCAN with a U was up to 1.5 eV too narrow. We have tested no fluoride, whose gap may be several eV too narrow.", "r²SCAN+U can choose the wrong magnetic order, or give one to a crystal that really has none.", "A U can give moments to a compound with one d electron that really has none, as it does the metal SrVO₃, and VO₂, whose ions really pair.", "With a U, an order of the d orbitals can distort a crystal far more than it really does."], "caution": "Some of these results are doubtful; see the notes after them.", "values": {"refractive_index_at_long_wavelengths": 1.38, "electronic_permittivity": 1.9, "refractive_index_at_589_nm": 1.38, "refractive_index_at_589_nm_by_polarisation": {"along a": 1.39, "along b": 1.39, "along c": 1.38}, "birefringence_at_long_wavelengths": 0.007, "birefringence_at_589_nm": 0.008, "abbe_number": 77, "onset_of_direct_absorption_at_1_per_μm_eV": 7.85, "onset_above_band_gap_eV": 4.52, "onset_of_direct_absorption_at_10_per_μm_eV": 8.13, "direct_absorption_at_589_nm_per_μm": 0, "efficiency_of_an_ideal_solar_cell_0.5_μm_thick_by_direct_absorption_percent": 0.1}, "structure": {"cell": {"a": 5.836, "b": 5.923, "c": 8.374}, "sites": [["Li", "4c", 0.2524, 0, 0], ["Li", "4d", 0, 0.2493, 0.2532], ["Ti", "2a", 0, 0, 0.6275], ["F", "2a", 0, 0, 0.3859], ["F", "2a", 0, 0, 0.8686], ["F", "2b", 0, 0.5, 0.3736], ["F", "8e", 0.2354, 0.2419, 0.627]], "relaxed_in": "r²SCAN+U (U = 1.4 eV on Ti)", "starting_structure": "a calculated one, made by putting other elements into a structure from the Materials Project or the Crystallography Open Database and relaxing it with the learned potential PET-OMat"}, "ground_state": {"method": "r²SCAN+U", "program": "dft", "energy_above_hull_meV_per_atom": 27, "magnetic_order": "ferromagnetic", "kind_of_order_is_decided_in_this_method": false}, "notes_on_the_results": {"notes": ["Every transition is moved up by 1.33 eV, which makes the least direct gap 3.34 eV, as in HSE06. That is also its band gap.", "The transition across r²SCAN+U's least direct gap, at the zone-boundary point k = (0, 0, 1), is forbidden or nearly so: its Kane energy 2|p|²/m is under 0.01 eV. No transition at that point up to 3.0 eV higher has a mean Kane energy of 1 eV.", "Direct absorption that is under 1 per μm, but can still matter in a thick piece, begins at the least direct gap of 3.34 eV.", "Some polarisation reaches 1 per μm at 3.46 eV, but from 3.47 to 7.84 eV none does, and only at 7.87 eV do they all. By axis, it is first reached at 7.84 eV along a, 7.87 eV along b and 3.46 eV along c. In between, the strongest absorption falls back to 0.00 per μm, at 3.65 eV.", "Up to 10 eV, the mean ε₂, smoothed by 0.1 eV, has a peak of 0.92 at 8.7 eV.", "A weaker band lies below the main absorption, and the onset at 1 per μm may be either's.", "The remaining notes are on the crystal's structure and ground state.", "The crystal's relaxation began in space group F-43m with 12 atoms in the primitive cell, and didn't keep that symmetry.", "The magnetic order is undecided, since the lowest states are too close to rank with confidence.", "The gap depends on the order: in r²SCAN+U and on the same k-points, another state, with opposed spins and no net moment, has a gap that is 0.06 eV wider."]}, "run_times": {"this_property": ["HSE06 single point with band energies (12 atoms, 48 k-points, bands at 3 k-points, spin-polarised): 26 s on 16 vCPUs (Intel Xeon).", "r²SCAN+U single point with independent-particle optics (12 atoms, 320 k-points, 80-point k-mesh for the optics, 76 bands, k·p interpolation between the k-points, spin-polarised): 42 s on 16 vCPUs (Intel Xeon).", "r²SCAN+U single point with independent-particle optics (12 atoms, 320 k-points, 1 k-point for the optics, 22 empty bands, spin-polarised): 32 s on 16 vCPUs (Intel Xeon).", "Together these used 27 vCPU-minutes."]}}